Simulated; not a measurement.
{"formula": "Cs3RbCr2O8", "space_group": "P-3m1", "property": "orbital make-up of the electronic states", "method": {"name": "r²SCAN, with Löwdin's projections of the states", "program": "our DFT code", "known_error": "In our tests on 61 crystals, our DFT code and VASP agreed within 0.05 eV on a centre and 1 point on a share nine times in ten, but another choice of orbitals often changes a share by 10 to 60% of itself, and typically moves a centre by 0.1 eV, or by 0.3 for an early metal's d and 0.7 for a metal's p."}, "notes": ["Our DFT code projects the states on free atoms' orbitals, made orthogonal by Löwdin's method, and our own script averages over energy, so counts and shares are approximate.", "A shell's centre is the mean energy of the middle 80% of its filled states, over all its element's atoms, and its marks are the means around their 10% and 90% points. Its count includes its share of the bonds, so a formally empty shell has one too.", "What a shell has below the lowest energy that is counted, as in the 2s bands of N, O and F, is left out, so its count can be short.", "Energies are from the valence-band top, and states are counted down to −12 eV, or −17 for Cs 5p and Rb 4p. A shell may have gaps between its marks, so its centre is a mean and needn't be a level. Weight in a distant band can pull a mark far out, and the centre too.", "The shares of the highest filled and the lowest empty state are means over any states that are degenerate with them. Those within 0.3 eV can differ, since a flatter band nearby can outweigh that state.", "The rest of the states lies in shells that aren't named, such as most elements' outer s, or in no orbital, as between the atoms. Most metals' empty p shells aren't projected on, so their neighbours' counts and shares take in part of that weight.", "The empty d shell of Cs isn't projected on, so the other atoms' shares take in part of that weight.", "These states are calculated without spin–orbit coupling, which would split Cs 5p and Rb 4p.", "The remaining notes are on the crystal's structure and ground state.", "In a chromate or an alkali metal's vanadate, the gap in r²SCAN can be too wide, as four were by 15 to 23% in our tests."], "values": {"filled_shells": {"Cs 5p": {"electrons_per_atom": 5.9, "centre_eV": -6.1, "lower_mark_eV": -6.4, "upper_mark_eV": -5.3}, "Rb 4p": {"electrons_per_atom": 6.0, "centre_eV": -8.51, "lower_mark_eV": -8.6, "upper_mark_eV": -8.1}, "Cr 3d": {"electrons_per_atom": 3.9, "centre_eV": -3.11, "lower_mark_eV": -3.4, "upper_mark_eV": -2.9}, "O 2p": {"electrons_per_atom": 4.8, "centre_eV": -1.55, "lower_mark_eV": -3.2, "upper_mark_eV": -0.1}}, "shares_within_0.3_eV_of_the_valence_band_top_percent": {"O 2p": 98, "the rest": 2}, "shares_within_0.3_eV_of_the_conduction_band_bottom_percent": {"Cr 3d": 52, "O 2p": 40, "the rest": 8}, "shares_of_the_highest_filled_state_percent": {"O 2p": 98, "the rest": 2}, "shares_of_the_lowest_empty_state_percent": {"Cr 3d": 51, "O 2p": 35, "the rest": 14}}, "structure": {"cell": {"a": 6.377, "c": 8.373}, "sites": [["Cs", "1a", 0, 0, 0], ["Cs", "2d", "1/3", "2/3", 0.3257], ["Rb", "1b", 0, 0, 0.5], ["Cr", "2d", "1/3", "2/3", 0.7823], ["O", "2d", "1/3", "2/3", 0.9761], ["O", "6i", 0.1931, 0.8069, 0.7144]], "relaxed_in": "r²SCAN", "starting_structure": "a calculated one from the Alexandria database"}, "ground_state": {"method": "r²SCAN", "program": "our DFT code", "energy_above_hull_meV_per_atom": 16, "magnetic_order": "none"}, "notes_on_the_results": {"notes": ["The highest energy at which Cs 5p holds most of the states is −5.77 eV, and the next band begins 2.35 eV above that. The highest energy at which Rb 4p holds most of the states is −8.42 eV, and the next band begins 1.95 eV above that."]}, "run_times": {"this_property": ["Our DFT code, r²SCAN single point with density of states (14 atoms, 75 k-points, 700-point k-mesh for the density of states): 22 s on 16 vCPUs (Intel Xeon)."]}}